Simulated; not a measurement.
{"formula": "AgAu12Al6", "space_group": "R-3", "property": "Bader charges", "method": {"name": "r²SCAN, with Bader's analysis of the density", "program": "our DFT code", "known_error": "In our tests on over 100 crystals, our DFT code's and VASP's mean charges of an element differed by 0.01 e in the median, and by about 0.3 e at most, in perchlorates, where our DFT code's match a calculation with all the electrons."}, "notes": ["Sites are numbered by element in the order of the structure's list, and are given only where an element's atoms differ by 0.05 e or more.", "A Bader charge is not an oxidation state: in a salt it's usually smaller, and in an alloy it also counts how the atoms share the space.", "Our own script averages the atoms' charges, and gives any maximum of the density on a bond between two like atoms of a non-metal or metalloid to those atoms.", "Electrons between the atoms, as in an electride, count as an atom's unless the density has a maximum there.", "The values leave out spin–orbit coupling."], "structure": {"cell": {"a": 12.047, "c": 7.843}, "sites": [["Ag", "3a", 0, 0, 0], ["Au", "18f", 0.017, 0.1458, 0.3468], ["Au", "18f", 0.0587, 0.5002, 0.6807], ["Al", "18f", 0.0222, 0.7475, 0.2802]], "relaxed_in": "r²SCAN", "starting_structure": "a calculated one from the Alexandria database"}, "values": {"mean_charges_e": {"Ag": 0.28, "Au": -0.96, "Al": 1.87}, "charges_of_unlike_sites_e": {"Au1": -0.81, "Au2": -1.1}, "mean_basin_volumes_Å3": {"Ag": 16.7, "Au": 22.4, "Al": 7.2}}, "ground_state": {"method": "r²SCAN", "program": "our DFT code", "energy_above_hull_meV_per_atom": 81, "magnetic_order": "none"}, "run_times": {"this_property": ["Our DFT code, r²SCAN single point with Bader charges (19 atoms, 256 k-points): 38 s on 16 vCPUs (Intel Xeon)."]}}